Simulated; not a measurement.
{"formula": "Pd8B2As", "space_group": "C2/m", "property": "electric field gradients and quadrupole couplings", "method": {"name": "r²SCAN", "program": "dft", "known_error": "In our tests on 74 crystals, 83 quadrupole couplings of various elements lay typically 10% from the measured ones, and within 25% four times in five, though small ones can be far off."}, "notes": ["The gradients are for atoms at rest. Vzz is the tensor's principal value of largest size. A coupling is the size of eQVzz/h, for the isotope's tabulated quadrupole moment Q (Stone, IAEA, INDC(NDS)-0833, 2021). A site's number counts its element's sites in the structure's order."], "caution": "Some of these results are doubtful; see the notes after them.", "values": {"sites": {"Pd1": {"Vzz_1e21_V_per_m2": null}, "Pd2": {"Vzz_1e21_V_per_m2": null}, "Pd3": {"Vzz_1e21_V_per_m2": null}, "Pd4": {"Vzz_1e21_V_per_m2": null}, "B": {"Vzz_1e21_V_per_m2": -0.69, "asymmetry": 0.95, "isotope": "11B", "quadrupole_coupling_size_MHz": 0.678, "highest_NQR_line_MHz": 0.387}, "As": {"Vzz_1e21_V_per_m2": 3.21, "asymmetry": 0.45, "Vzz_axis": "at 65° to its shortest bond (to Pd)", "isotope": "75As", "quadrupole_coupling_size_MHz": 24.2, "highest_NQR_line_MHz": 12.5}}}, "structure": {"cell": {"a": 13.801, "b": 4.208, "c": 5.552, "beta": 111.67}, "sites": [["Pd", "4i", 0.0987, 0, 0.6944], ["Pd", "4i", 0.1938, 0, 0.3483], ["Pd", "4i", 0.3113, 0, 0.9659], ["Pd", "4i", 0.4601, 0, 0.7118], ["B", "4i", 0.3437, 0, 0.3497], ["As", "2a", 0, 0, 0]], "relaxed_in": "r²SCAN", "starting_structure": "a calculated one from the Alexandria database"}, "ground_state": {"method": "r²SCAN", "program": "dft", "energy_above_hull_meV_per_atom": 84, "magnetic_order": "none"}, "notes_on_the_results": {"notes": ["In 10²¹ V/m², Vzz comes out as −4.39 (asymmetry 0.87) at Pd1, +6.42 (asymmetry 0.59) at Pd2, +8.28 (asymmetry 0.15) at Pd3 and +5.71 (asymmetry 0.66) at Pd4. That isn't given as a value, since it's what is left of large parts that cancel, on which our codes have disagreed.", "At As, a coarser mesh of k-points changes the gradient by 5%.", "By Löwdin's projections, As's p orbital along the axis of Vzz holds 1.16 electrons, and the two across it 1.18 each on average. These counts move charge from anions to cations, so they compare only between sites with like neighbours, and to about 0.03 electron. In our tests an imbalance of under 0.2 electron followed the gradient poorly.", "At B, a coarser mesh of k-points may change the gradient by up to a quarter, or by 0.04 × 10²¹ V/m² where it is small.", "Where the asymmetry is near 1, Vzz's sign and axis say little."]}, "run_times": {"this_property": ["r²SCAN single point with electric field gradients, 2 runs (11 atoms): 11 s (576 k-points) and 24 s (1,296 k-points) on 16 vCPUs (AMD EPYC).", "r²SCAN single point (11 atoms, 576 k-points): 11 s on 16 vCPUs (AMD EPYC).", "Together these used 12 vCPU-minutes."]}}